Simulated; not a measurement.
{"formula": "Sr2MgGa3Ge4", "space_group": "P-4m2", "property": "optical response and colour of a metal", "method": {"name": "r²SCAN", "program": "dft", "known_error": "In our tests on 21 metals, its reflectance near 633 nm missed the measured one by 4 percentage points in the median, but by 19 to 28 in copper, TiN and AuAl₂, and in an earlier test by 38 in VN."}, "notes": ["The spectrum is that of independent particles, without local fields or spin–orbit coupling. The free electrons' damping isn't calculated, but taken as 0.1 eV. The transitions between bands are smeared by 0.1 eV, and their lifetimes, which would smooth peaks and dips, are left out.", "A reflectance is a flat surface's at normal incidence, and the colour is that of its mirror reflection in daylight. They and ε are means over polarisations. The film is free-standing and has that mean ε, and the sunlight is AM1.5G. The sphere is far smaller than the wavelength, and a value for a range is a mean over photon energy. The dip is the lowest clear local minimum from 390 to 750 nm, and its place is only rough.", "The lowest plasmon is taken as the first energy at which ε₁ rises through zero with an ε₂ under 2, or under 5 if that zero is sharp. The strongest peak of energy loss can lie far higher. Over 8 eV ε₁ often grazes zero, so the plasmon can be many eV wide, and another zero could have counted. Its energy hasn't been tested against measurement."], "structure": {"cell": {"a": 4.669, "c": 10.203}, "sites": [["Sr", "2g", 0, 0.5, 0.2619], ["Mg", "1a", 0, 0, 0], ["Ga", "1b", 0.5, 0.5, 0], ["Ga", "2g", 0, 0.5, 0.6168], ["Ge", "1c", 0.5, 0.5, 0.5], ["Ge", "1d", 0, 0, 0.5], ["Ge", "2g", 0, 0.5, 0.8648]], "relaxed_in": "r²SCAN", "starting_structure": "a calculated one from the Alexandria database"}, "values": {"unscreened_plasma_energy_of_free_electrons_eV": 5.41, "least_unscreened_plasma_energy_over_polarisations_eV": 1.52, "polarisation_of_plasmon_and_onset": "across c", "lowest_plasmon_eV": 13.29, "interband_onset_eV": null, "reflectance_percent": {"450 nm": 57, "550 nm": 52, "633 nm": 48, "650 nm": 48}, "permittivity_at_633_nm": {"ε1": 9.8, "ε2": 19}, "dip_in_reflectance": {"wavelength_nm": 650, "reflectance_percent": 48}, "interband_ε2": {"0.5 eV": 29, "0.75 eV": 20, "1 eV": 15, "1.25 eV": 12, "1.5 eV": 11, "2 eV": 19, "3 eV": 20, "5 eV": 6.6}, "colour_CIELAB": {"L*": 77, "a*": -2, "b*": -5, "C*": 6}, "sunlight_absorbed_by_an_opaque_piece_percent": 41, "daylight_through_a_10_nm_film_percent": 19, "width_of_hyperbolic_range_eV": 0.95, "absorption_of_a_small_sphere_in_water_um2_per_um3": {"400 to 700 nm": 11, "700 to 1350 nm": 5.6}, "mean_interband_ε2_from_800_to_2500_nm": 17}, "ground_state": {"method": "r²SCAN", "program": "dft", "energy_above_hull_meV_per_atom": 78, "magnetic_order": "none"}, "notes_on_the_results": {"notes": ["The free electrons' plasma energy is 5.41 eV (6.5 across c and 1.5 along c). The plasmon is given for light polarised across c, where the crystal conducts best. That polarisation's ε₁ first rises through zero at 1.82 eV, but with an ε₂ of 13 that is too damped to count as a plasmon. The lowest zero that is sharp, or has little loss, is the plasmon at 13.29 eV.", "Up to 8 eV, the mean ε₂ of the transitions between bands has a local peak of 26 at 2.5 eV. For light polarised across c, the ε₂ of the transitions between bands is already over 1 at 0.3 eV, the lowest energy that is looked at, so no onset is given. A clear window, in which it stays under 1 just above the plasmon, is looked for only where the plasmon lies under 5 eV.", "At 633 nm, depending on the polarisation, it reflects 45% across c and 55% along c, a contrast of 9 points by the unrounded values.", "Between 0.5 and 5 eV, a small sphere of it in water absorbs with its most prominent peak at 1.72 eV, where its cross-section for each volume is 11 μm² per μm³ and ε is −2.5 + 12i for the polarisation that absorbs most. By 5 eV that cross-section has risen further, to 66. The sphere's plasmon needs ε₁ near −3.5 and a small ε₂.", "From 0.41 eV to 1.36 eV the crystal is hyperbolic: ε₁ is negative for one polarisation and positive for another, and in both larger in size than ε₂. The loss matters least at 0.97 eV, where ε is −38 + 22i across c and 19 + 11i along c. Its lower end is set by the positive ε₁, and just beyond it ε is 16 + 16i along c. Its upper end is set by the negative ε₁, and just beyond it ε is −14 + 14i across c."]}, "run_times": {"this_property": ["r²SCAN single point with independent-particle optics (10 atoms, 294 k-points, 147-point k-mesh for the optics, 138 bands, k·p interpolation between the k-points): 1.8 min on 4 vCPUs (AMD EPYC)."]}}